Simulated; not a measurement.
{"formula": "Sr3Ag3Al", "space_group": "C2/m", "property": "orbital make-up of the electronic states", "method": {"name": "r²SCAN, with Löwdin's projections of the states", "program": "our DFT code", "known_error": "In our tests on 61 crystals, our DFT code and VASP agreed within 0.05 eV on a centre and 1 point on a share nine times in ten, but another choice of orbitals often changes a share by 10 to 60% of itself, and typically moves a centre by 0.1 eV, or by 0.3 for an early metal's d and 0.7 for a metal's p."}, "notes": ["Our DFT code projects the states on free atoms' orbitals, made orthogonal by Löwdin's method, and our own script averages over energy, so counts and shares are approximate.", "A shell's centre is the mean energy of the middle 80% of its filled states, over all its element's atoms, and its marks are the means around their 10% and 90% points. Its count includes its share of the bonds, so a formally empty shell has one too.", "Energies are from the Fermi level, and states are counted down to −12 eV, or −17 for Al 3p. A shell may have gaps between its marks, so its centre is a mean and needn't be a level. Weight in a distant band can pull a mark far out, and the centre too.", "Densities of states are of both spins, and are converged to about 5%, except beside narrow peaks and in dips. Those at the Fermi level are averaged over about 0.1 eV, so beside a steep edge they take in its tail.", "The rest of the states lies in shells that aren't named, such as most elements' outer s, or in no orbital, as between the atoms. Most metals' empty p shells aren't projected on, so their neighbours' counts and shares take in part of that weight.", "The empty d shell of Sr is projected on for the shares, and not for the counts.", "The d shell of Sr is wide enough to take in part of the neighbours' states, so its weight at the Fermi level can be too high."], "values": {"filled_shells": {"Ag 4d": {"electrons_per_atom": 9.9, "centre_eV": -5.09, "lower_mark_eV": -5.5, "upper_mark_eV": -4.5}, "Al 3p": {"electrons_per_atom": 2.8, "centre_eV": -1.98, "lower_mark_eV": -5.2, "upper_mark_eV": -0.2}}, "states_at_the_fermi_level_per_eV_per_atom": 0.63, "mean_states_per_eV_per_atom_in_ranges_from_the_fermi_level": {"−1.5 to 0 eV": 0.44, "−0.3 to 0 eV": 0.57, "0 to 0.3 eV": 0.59, "0 to 1.5 eV": 0.73}, "shares_at_the_fermi_level_percent": {"Sr 4d": 47, "Al 3p": 22, "Ag 4d": 3, "the rest": 29}, "states_at_the_fermi_level_per_eV_per_atom_of_its_element": {"Sr 4d": 0.68, "Ag 4d": 0.04, "Al 3p": 0.97}}, "structure": {"cell": {"a": 11.874, "b": 4.635, "c": 15.805, "beta": 110.39}, "sites": [["Sr", "4i", 0.0268, 0, 0.3865], ["Sr", "4i", 0.1033, 0, 0.9209], ["Sr", "4i", 0.2488, 0, 0.237], ["Ag", "4i", 0.3586, 0, 0.4588], ["Ag", "4i", 0.396, 0, 0.9197], ["Ag", "4i", 0.4462, 0, 0.7554], ["Al", "4i", 0.2535, 0, 0.5884]], "relaxed_in": "r²SCAN", "starting_structure": "a calculated one from the Alexandria database"}, "ground_state": {"method": "r²SCAN", "program": "our DFT code", "energy_above_hull_meV_per_atom": 24, "magnetic_order": "none"}, "notes_on_the_results": {"notes": ["Within 1.5 eV of the Fermi level the density of states, per eV and atom and averaged over about 0.1 eV, is highest (0.93) at +1.30 eV. Within 1.5 eV of the Fermi level it is lowest (0.32) at the lower end of that range."]}, "run_times": {"this_property": ["Our DFT code, r²SCAN single point with density of states, 2 runs (14 atoms, 8×8×8 k-mesh, 16×16×16 k-mesh for the density of states): 4.2 to 6.0 min each on 16 vCPUs (AMD EPYC).", "Of these, the runs added for the analysis of the shells (methods run: r²SCAN) used 67 vCPU-minutes.", "Of these, the runs added for the analysis of the Fermi level (methods run: r²SCAN) used 95 vCPU-minutes.", "A calculation may also rest on runs that weren't added for it."]}}